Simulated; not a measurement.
{"formula": "Na2TlPbCl6", "space_group": "R3", "property": "band gap", "method": {"name": "HSE06, without phonons or spin–orbit coupling, but for the values that name the coupling", "program": "dft", "known_error": "We have no test on such magnets, and in our tests on 44 magnetic insulators of 3d metals HSE06 missed the measured gap by 0.7 eV on average."}, "notes": ["Whether the gap is direct is judged in the zone of the magnetic cell, which is twice as large as the crystal's primitive cell and folds its bands.", "That is with the moments along c, and is only an estimate, since a magnet's band edges may be other states in the two methods.", "The remaining notes are on the crystal's structure and ground state.", "r²SCAN+rVV10 can choose the wrong magnetic order, or give one to a crystal that really has none."], "structure": {"cell": {"a": 7.1, "c": 18.84}, "sites": [["Na", "3a", 0, 0, 0], ["Na", "3a", 0, 0, 0.4997], ["Tl", "3a", 0, 0, 0.2012], ["Pb", "3a", 0, 0, 0.7019], ["Cl", "9b", 0.0127, 0.3095, 0.5976], ["Cl", "9b", 0.021, 0.7114, 0.0979]], "relaxed_in": "r²SCAN+rVV10", "starting_structure": "a calculated one from the Alexandria database"}, "values": {"band_gap_eV": 0.8, "gap_type": "indirect", "least_direct_gap_eV": 0.92, "band_gap_with_spin_orbit_eV": 0.77, "sizes_of_the_largest_moments_within_atomic_spheres_μB": {"Tl": 0.29}}, "ground_state": {"method": "r²SCAN+rVV10", "program": "dft", "energy_above_hull_meV_per_atom": 85, "band_gap_eV": 0.29, "band_gap_with_spin_orbit_eV": 0.26, "magnetic_order": "antiferromagnetic"}, "notes_on_the_results": {"notes": ["The gap with spin–orbit coupling is HSE06's, less the 0.03 eV that the coupling takes from the gap in r²SCAN+rVV10 on this structure.", "The coupling changes the ground state's gap by at most a third, and on average narrows its direct gaps by under a third of the least one, so the bands are taken not to be inverted by it."]}, "run_times": {"this_property": ["HSE06 single point with band energies, 2 runs (20 atoms, 18 k-points, spin-polarised): 2.0 min (bands at 7 k-points) and 2.1 min (bands at 8 k-points) on 32 vCPUs (Intel Xeon)."]}}